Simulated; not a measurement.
{"formula": "BaCu2SiTe4", "space_group": "I222", "property": "relaxed structure and formation energy", "method": {"name": "r²SCAN+rVV10", "program": "dft"}, "notes": ["A learned potential took the relaxation's first steps, and DFT finished it. No distortion of lower symmetry was looked for, except any that an order of spins or orbitals brings, so the crystal may be unstable against one.", "The values with spin–orbit coupling rest on a further run, with no atom moved. All the others leave it out.", "The hull is built from a list of measured and predicted phases of these elements, in the same method. Most of those were relaxed by a learned potential and then loosely by DFT, which in a few left the potential's cell as it was.", "In our tests the cohesive energies of 22 transition metals missed by 0.4 eV per atom on average, and a compound carries its elements' errors in proportion.", "The formation energy is relative to bcc Ba, fcc Cu, diamond Si and trigonal Te.", "Our list of phases has no other structure of this formula, so none was compared.", "Its two gaps alone don't show whether spin–orbit coupling has inverted the bands.", "r²SCAN+rVV10 puts Cu's and Ag's filled d levels too high, so such a compound's gap is typically 0.6 to 1.1 eV too narrow, and can close."], "caution": "Some of these results are doubtful; see the notes after them.", "values": {"formation_energy_eV_per_atom": -0.538, "energy_above_hull_meV_per_atom": 84, "cohesive_energy_eV_per_atom": 3.7, "band_gap_eV": 0.0, "states_at_fermi_level_per_eV_per_atom": 0.008, "unenhanced_sommerfeld_coefficient_mJ_per_K2_per_mol_of_atoms": 0.02, "density_g_per_cm3": 5.45, "volume_Å3_per_atom": 30.56, "magnetic_order": "none", "formation_energy_with_spin_orbit_eV_per_atom": -0.53, "band_gap_with_spin_orbit_eV": 0.07, "dimensions_of_bonding": 3, "is_polar": false, "nearest_neighbours_Å": {"Cu–Te": 2.48, "Si–Te": 2.53, "Ba–Te": 3.57}, "neighbours": {"Ba": "8 Te at 3.57 Å", "Cu": "4 Te (2 at 2.48 and 2 at 3.39 Å) and 1 Cu at 2.55 Å [CuTe₄, all to one side, with angles of 83, 93, 123 and 172°; 2 more Te at 3.68 Å]", "Si": "4 Te at 2.53 Å [SiTe₄ tetrahedron]", "Te": "2 Cu at 2.48 and 3.39 Å, 1 Si at 2.53 Å and 2 Ba at 3.57 Å"}, "shortest_distances_of_other_pairs_Å": {"Cu–Si": 3.72}, "lowest_mixture_of_other_formulas": [{"formula": "Cu3SiTe4", "space_group": "I-42m", "share_of_atoms": 0.621, "formation_energy_eV_per_atom": -0.115, "structure_is_from": "Alexandria"}, {"formula": "Ba2Si2Te5", "space_group": "Pna2_1", "share_of_atoms": 0.194, "formation_energy_eV_per_atom": -1.046, "structure_is_by_analogy": true}, {"formula": "BaTe", "space_group": "Fm-3m", "share_of_atoms": 0.164, "formation_energy_eV_per_atom": -2.114, "structure_is_from": "the Materials Project"}, {"formula": "Cu4Si", "space_group": "P2_13", "share_of_atoms": 0.022, "formation_energy_eV_per_atom": -0.088, "structure_is_from": "our own calculations"}], "energy_above_that_mixture_meV_per_atom": 84}, "structure": {"cell": {"a": 6.984, "b": 8.055, "c": 8.692}, "sites": [["Ba", "2a", 0, 0, 0], ["Cu", "4j", 0, 0.5, 0.1469], ["Si", "2c", 0, 0, 0.5], ["Te", "8k", 0.2126, 0.1805, 0.6657]], "relaxed_in": "r²SCAN+rVV10", "before_relaxation": {"source": "a calculated one from the Alexandria database", "space_group": "I222", "cell": {"a": 7.026, "b": 8.221, "c": 8.88}, "sites": [["Ba", "2a", 0, 0, 0], ["Cu", "4j", 0, 0.5, 0.147], ["Si", "2c", 0, 0, 0.5], ["Te", "8k", 0.2121, 0.1777, 0.6657]]}}, "notes_on_the_results": {"notes": ["The states at the Fermi level are averaged over about 0.1 eV. The mesh of k-points doesn't resolve so few, so they and the Sommerfeld coefficient are only rough.", "Through its 8 Te, Ba shares edges with 8 Cu and 2 Si, and corners with 8 Ba and 4 Si. Through its 4 Te, Cu shares edges with 4 Ba, and corners with 4 Cu (Cu–Te–Cu 146°) and 4 Si. Through its 4 Te, Si shares edges with 2 Ba, and corners with 4 Ba and 8 Cu.", "No lower state came from starting with parallel spins.", "Any gap is under 0.05 eV, as the valence and conduction bands touch or nearly do. They are at most 0.02 eV apart."], "on_the_method": {"known_error": "On compounds with a large volume per atom in our tests, it missed measured formation enthalpies by 0.06 eV per atom and volumes by 1.7% on average. Its competing phases and elements may have used any of our builds. Put on one zero, their energies agreed within 0.13 meV per atom in nine of ten, but about one magnetic run in fifty ended in another state."}}, "run_times": {"relaxation_and_ground_state": ["The learned potential PET-MAD, first guess at the structure, which DFT may not use (8 atoms): 9 s on 4 vCPUs (Intel Xeon).", "r²SCAN+rVV10 single point, 5 runs (8 atoms): from 16 s (5×5×5 k-mesh, light settings) to 41 s (7×7×7 k-mesh) on 4 vCPUs (Intel Xeon), summing to 2.3 min.", "r²SCAN+rVV10 relaxation, 2 runs (8 atoms): 15 s (96 k-points, 5 steps) and 16 s (192 k-points, 2 steps) on 16 vCPUs (Intel Xeon).", "r²SCAN+rVV10 single point with band energies, 2 runs (8 atoms, 96 k-points): 13 s (bands at 109 k-points) and 63 s (bands at 542 k-points) on 16 vCPUs (Intel Xeon).", "r²SCAN+rVV10 single point with band energies (8 atoms, 96 k-points, bands at 18 k-points): 24 s on 4 vCPUs (Intel Xeon).", "r²SCAN+rVV10 single point with density of states (8 atoms, 108 k-points, 864-point k-mesh for the density of states): 23 s on 16 vCPUs (Intel Xeon).", "r²SCAN+rVV10+SOC single point with density of states (8 atoms, 108 k-points, 864-point k-mesh for the density of states): 3.6 min on 16 vCPUs (Intel Xeon).", "r²SCAN+rVV10+SOC single point with band energies, 2 runs (8 atoms, 108 k-points): 18 s (bands at 11 k-points) and 39 s (with a search for the band edges over many further k-points) on 16 vCPUs (Intel Xeon).", "Together these used 2.0 vCPU-hours."]}}